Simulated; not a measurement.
{"formula": "CuI", "space_group": "F-43m", "property": "the optical frequencies, with the atoms that move in each", "method": {"name": "lattice dynamics at Γ, starting from the crystal as relaxed in HSE06", "program": "our DFT code", "run_in": "HSE06", "as_run": ["Our DFT code calculated the vibrations at Γ by perturbation theory in HSE06, for the relaxed crystal."], "in_general": "The harmonic frequencies at the zone centre of the primitive cell are calculated in the ground state's own method and magnetic order, for a metal or an insulator. They leave out the longitudinal shift, anharmonicity and the rest of the zone, so they can't show that a crystal is stable. Against 15 or more crystals' measurements, r²SCAN's and HSE06's highest frequency was typically 2 or 3% off, more if soft. Our DFT code gives the force constants, or VASP the forces on displaced atoms, from which our own scripts take them. The scripts impose the crystal's symmetry and the acoustic sum rule, and find the modes."}, "notes": ["Our DFT code calculated the vibrations at Γ by perturbation theory in HSE06, for the relaxed crystal."], "values": {"lowest_optical_vibration_at_Γ_in_cm⁻¹": 122, "highest_vibration_at_Γ_without_the_longitudinal_shift_in_cm⁻¹": 122}, "structure": {"cell": {"a": 6.095}, "sites": [["Cu", "4a", 0, 0, 0], ["I", "4c", 0.25, 0.25, 0.25]], "relaxed_in": "HSE06", "starting_structure": "a measured one from the Crystallography Open Database"}, "notes_on_the_results": {"notes": ["Optical vibrations at Γ in cm⁻¹: 122 (×3). Its kinetic energy is 67% Cu and 33% I. In a polar crystal these are the transverse frequencies.", "Each element's frequency in cm⁻¹, if one of its atoms moved in every primitive cell, all in step, with the other atoms held, as a root mean square over sites and directions: Cu 100 and I 71. The root mean square of all the frequencies at Γ, with the three acoustic ones as zero, is 86 cm⁻¹."]}, "run_times": {"this_calculation": ["Our DFT code, HSE06 DFPT Γ-point phonons with their ground state (2 atoms, 7×7×7 k-mesh): 84 s on 16 vCPUs (Intel Xeon)."]}}